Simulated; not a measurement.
{"formula": "NbPd8Zn2", "space_group": "C2/m", "property": "plasma frequency and Fermi velocity", "method": {"name": "r²SCAN", "program": "The DFT code and BoltzTraP2 26.3.1", "known_error": "In our tests on 28 metals, its plasma frequencies missed the measured ones by 13% in the median and were mostly too high, most of all in the magnets Fe and FeSn, at 1.7 and 2.6 times the measured."}, "notes": ["BoltzTraP2 interpolated the bands from 2731 irreducible k-points. The sums over the Fermi surface are at 300 K, without spin–orbit coupling. The plasma frequency is Drude's, unscreened. All electrons are taken to have one mean free path λ, which isn't calculated. Correlations that make electrons heavier are left out."], "values": {"plasma_frequency_eV": 3.24, "rms_fermi_velocity_1e5_m_per_s": 3.21, "resistivity_times_mean_free_path_1e-16_ohm_m2": 17.5, "lowest_plasma_frequency_eV": 2.73, "highest_plasma_frequency_eV": 3.63, "resistivity_times_mean_free_path_along_best_axis_1e-16_ohm_m2": 14.8, "resistivity_times_mean_free_path_along_worst_axis_1e-16_ohm_m2": 20.6}, "structure": {"cell": {"a": 13.869, "b": 3.98, "c": 6.19, "beta": 107.62}, "sites": [["Nb", "2a", 0, 0, 0], ["Pd", "4i", 0.0991, 0, 0.4574], ["Pd", "4i", 0.1807, 0, 0.9238], ["Pd", "4i", 0.3591, 0, 0.8077], ["Pd", "4i", 0.4568, 0, 0.2703], ["Zn", "4i", 0.2789, 0, 0.3549]], "relaxed_in": "r²SCAN", "starting_structure": "a calculated one from the Alexandria database"}, "ground_state": {"method": "r²SCAN", "program": "dft", "energy_above_hull_meV_per_atom": 63, "magnetic_order": "none"}, "notes_on_the_results": {"notes": ["The plasma frequency is 3.63 eV at 9° from the normal to the ab plane, 3.30 at 9° from a and 2.73 along b, with a root mean square of 3.24. On their own k-mesh, these sums have 0.58 states per eV and atom at the Fermi level.", "The resistivity times λ is 14.8 × 10⁻¹⁶ Ω m² at 3° from c, 18.2 at 3° from the normal to the bc plane and 20.6 along b, with a harmonic mean of 17.5."]}, "run_times": {"this_property": ["r²SCAN single point with band energies, 9 runs (11 atoms, 336 k-points): from 18 s (bands at 384 k-points) to 55 s (bands at 911 k-points) on 16 vCPUs (Intel Xeon), summing to 5.7 min.", "BoltzTraP2, band interpolation and Boltzmann transport, 4 runs (11 atoms, 6 bands): from 5 s (128 irreducible k-points) to 67 s (2,731 irreducible k-points) on 4 vCPUs (AMD EPYC), summing to 86 s.", "Together these used 97 vCPU-minutes."]}}